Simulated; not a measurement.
{"formula": "BaCO3", "space_group": "Pnma", "property": "relaxed structure and ground state", "method": {"name": "B3LYP", "program": "dft", "in_general": "The crystal is relaxed with density functional theory in a plane-wave PAW code, using B3LYP, a hybrid functional that was fitted to molecules, with a fifth of exact exchange, with spin. DFT starts from a learned potential's guess (PET-MAD or PET-OMat) where that lies near the starting structure, and from the starting structure too where the guess goes far. A few collinear magnetic orders are tried wherever a moment survives, and the relaxation keeps the starting symmetry unless such an order lowers it. All this is at 0 K, for perfectly ordered crystals, without zero-point energy, spin–orbit coupling, a Hubbard U or long-range dispersion forces. Here r²SCAN relaxes each crystal first and searches its magnetic orders. B3LYP then relaxes it again on a coarser k-mesh, and its energy is corrected to the usual mesh by the change that r²SCAN shows between the two. In HSE06, where we tested it, that leaves an error of about 2 meV per atom in an insulator, and up to 20 in a metal. Where both functionals give a crystal no moments and a gap of over 0.15 eV, and r²SCAN shows that the coarser mesh displaces its structure, that is corrected in the same way."}, "structure": {"cell": {"a": 6.626, "b": 5.361, "c": 8.985}, "sites": [["Ba", "4c", 0.2457, 0.25, 0.0838], ["C", "4c", 0.0752, 0.25, 0.7437], ["O", "4c", 0.0816, 0.25, 0.6006], ["O", "8d", 0.0758, 0.0421, 0.8155]], "relaxed_in": "B3LYP", "starting_structure": "a measured one from the Crystallography Open Database", "before_relaxation": {"space_group": "Pnma", "cell": {"a": 6.434, "b": 5.315, "c": 8.904}, "sites": [["Ba", "4c", 0.2456, 0.25, 0.0836], ["C", "4c", 0.0783, 0.25, 0.7444], ["O", "4c", 0.0894, 0.25, 0.5989], ["O", "8d", 0.082, 0.0399, 0.8168]]}}, "values": {"volume_Å3_per_atom": 15.96, "density_g_per_cm3": 4.11, "formation_energy_eV_per_atom": -2.439, "band_gap_eV": 6.52, "least_direct_gap_eV": 6.52, "magnetic_order": "none"}, "measured": ["Measured at an unlisted temperature: a = 6.434 Å, b = 5.315 Å and c = 8.904 Å (Antao and Hassan, The Canadian Mineralogist, 2009; COD 9013804). The relaxed volume is 4.8% larger. In the measured cell, the relaxed fractional coordinates put every atom within 0.06 Å of its measured place."], "notes_on_the_results": {"notes": ["Relaxed BaCO₃: space group Pnma, 20 atoms in the primitive cell, 15.96 Å³ per atom, 4.11 g/cm³", "Neighbours: Ba has 9 O at 2.77 to 2.92 Å. C has 3 O at 1.29 Å. O1 has 1 C at 1.29 Å and 3 Ba (1 at 2.77 and 2 at 2.92 Å). O2 has 1 C at 1.29 Å and 3 Ba (1 at 2.79, 1 at 2.86 and 1 at 2.88 Å). The shortest Ba–C distance is 3.26 Å.", "Formation energy: −2.439 eV per atom, from bcc Ba (space group Im-3m), graphite (space group P6_3/mmc) and O₂ molecules.", "Magnetism: no moments.", "r²SCAN had relaxed the crystal to 15.26 Å³ per atom.", "Band gap (B3LYP): 6.52 eV, direct, at Γ. On this structure r²SCAN's gap is 4.96 eV, and direct."]}, "run_times": {"this_calculation": ["r²SCAN single point, 4 runs (20 atoms): from 6 s (12 k-points) to 17 s (120 k-points) on 4 vCPUs (AMD EPYC), summing to 54 s.", "r²SCAN relaxation (20 atoms, 36 k-points, 6 steps): 8 s on 16 vCPUs (AMD EPYC).", "B3LYP relaxation (20 atoms, 12 k-points, 7 steps): 37 s on 16 vCPUs (Intel Xeon).", "r²SCAN single point with band energies (20 atoms, 36 k-points, bands at 72 k-points): 11 s on 16 vCPUs (Intel Xeon).", "r²SCAN single point with band energies (20 atoms, 36 k-points, bands at 4 k-points): 8 s on 4 vCPUs (AMD EPYC).", "B3LYP single point (20 atoms, 24 k-points): 17 s on 16 vCPUs (Intel Xeon).", "Together these used 24 vCPU-minutes."]}}